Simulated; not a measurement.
{"formula": "Ba2AgO2F", "space_group": "R-3m", "property": "electric field gradients and quadrupole couplings", "method": {"name": "r²SCAN", "program": "dft", "known_error": "In our tests on 74 crystals, 83 quadrupole couplings of various elements lay typically 10% from the measured ones, and within 25% four times in five, though small ones can be far off."}, "notes": ["The gradients are for atoms at rest. Vzz is the tensor's principal value of largest size. A coupling is the size of eQVzz/h, for the isotope's tabulated quadrupole moment Q (Stone, IAEA, INDC(NDS)-0833, 2021).", "The remaining notes are on the crystal's structure and ground state.", "r²SCAN puts Cu's and Ag's filled d levels too high, so such a compound's gap is typically 0.8 to 1.5 eV too narrow, and can close."], "structure": {"cell": {"a": 4.186, "c": 26.774}, "sites": [["Ag", "3a", 0, 0, 0], ["Ba", "6c", 0, 0, 0.2297], ["O", "6c", 0, 0, 0.0757], ["F", "3b", 0, 0, 0.5]], "relaxed_in": "r²SCAN", "starting_structure": "a calculated one from the Alexandria database"}, "values": {"sites": {"Ag": {"Vzz_1e21_V_per_m2": -23.9, "asymmetry": 0.0}, "Ba": {"Vzz_1e21_V_per_m2": 21.0, "asymmetry": 0.0, "isotope": "137Ba", "quadrupole_coupling_size_MHz": 120, "highest_NQR_line_MHz": 59.8}, "O": {"Vzz_1e21_V_per_m2": 8.9, "asymmetry": 0.0, "Vzz_axis": "along c (towards a neighbouring Ag)", "isotope": "17O", "quadrupole_coupling_size_MHz": 5.51, "highest_NQR_line_MHz": 1.65}, "F": {"Vzz_1e21_V_per_m2": -1.21, "asymmetry": 0.0}}}, "ground_state": {"method": "r²SCAN", "program": "dft", "energy_above_hull_meV_per_atom": 50, "magnetic_order": "none"}, "notes_on_the_results": {"notes": ["By Löwdin's projections, O's p orbital along the axis of Vzz holds 1.56 electrons, and the two across it 1.73 each on average. These counts move charge from anions to cations, so they compare only between sites with like neighbours, and to about 0.03 electron. In our tests an imbalance of under 0.2 electron followed the gradient poorly."]}, "run_times": {"this_property": ["r²SCAN single point with electric field gradients (6 atoms, 338 k-points): 7 s on 4 vCPUs (AMD EPYC).", "r²SCAN single point (6 atoms, 338 k-points): 8 s on 4 vCPUs (AMD EPYC).", "Together these used 60 vCPU-seconds."]}}